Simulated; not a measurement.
{"series": "Dopants on 6.25% of the Ga sites of GaN (2.7×10²¹ cm⁻³)", "what_changes": "the dopant", "about": "These values are gathered from the members' own records, and the series may have further members that aren't given here. A pair of members is compared in the methods that have both. The methods disagree on it if two put it in opposite orders, each by more than any stated margin, and it's otherwise too close to tell if one is within that margin. Signs are counted likewise. A percentage is null where the mean size is within the margin. Agreement between methods doesn't show that they're right.", "quantities": [{"quantity": "free electrons for each dopant, with holes negative", "methods_and_checks": ["Plane-wave PAW calculations in VASP 6.6.1 (our patched build) of ordered supercells with the undoped lattice, on r²SCAN's structures (with rVV10 in a layered host), with no spin–orbit coupling. Our own script unfolds their bands onto the host's."], "agreement": {"margin": 0.15, "all methods": {"on_each_pair's_order": {"agree": 91, "disagree": 0, "too_close_to_tell": 45}}, "TASK against r²SCAN": {"on_each_pair's_order": {"agree": 91, "disagree": 0, "too_close_to_tell": 45}, "mean_difference": -0.00529, "mean_absolute_difference_as_percent_of_the_mean_size": 1.2}, "LAK against r²SCAN": {"on_each_pair's_order": {"agree": 91, "disagree": 0, "too_close_to_tell": 45}, "mean_difference": -0.00294, "mean_absolute_difference_as_percent_of_the_mean_size": 0.6}, "HSE06 against r²SCAN": {"on_each_pair's_order": {"agree": 77, "disagree": 0, "too_close_to_tell": 43}, "mean_difference": -0.00437, "mean_absolute_difference_as_percent_of_the_mean_size": 1.9}}}, {"quantity": "the gap between the cell's own filled and empty bands, at the undoped lattice, in eV", "methods_and_checks": ["Plane-wave PAW calculations in VASP 6.6.1 (our patched build) of ordered supercells with the undoped lattice, on r²SCAN's structures (with rVV10 in a layered host), with no spin–orbit coupling. Our own script unfolds their bands onto the host's. It's over the k-points that were run, and counts the dopant's own bands. It's negative where they overlap, and isn't given where the carriers are clearly free or a band is partly filled. "], "agreement": {"margin": 0.01, "all methods": {"on_each_pair's_order": {"agree": 14, "disagree": 0, "too_close_to_tell": 1}}, "LAK against HSE06": {"on_each_pair's_order": {"agree": 10, "disagree": 0}, "mean_difference": -0.494, "mean_absolute_difference_as_percent_of_the_mean_size": 15.3}, "r²SCAN against HSE06": {"on_each_pair's_order": {"agree": 9, "disagree": 0, "too_close_to_tell": 1}, "mean_difference": -0.862, "mean_absolute_difference_as_percent_of_the_mean_size": 26.8}, "TASK against HSE06": {"on_each_pair's_order": {"agree": 10, "disagree": 0}, "mean_difference": -0.207, "mean_absolute_difference_as_percent_of_the_mean_size": 6.4}}}, {"quantity": "the change in the gap between the host's band edges, at the undoped lattice, in eV", "methods_and_checks": ["Plane-wave PAW calculations in VASP 6.6.1 (our patched build) of ordered supercells with the undoped lattice, on r²SCAN's structures (with rVV10 in a layered host), with no spin–orbit coupling. Our own script unfolds their bands onto the host's. None of these functionals has the carriers' dynamical screening, which narrows a real doped crystal's gap, and only the hybrid has part of their exchange. The gap's narrowing by carriers missed our check: for Si in β-Ga₂O₃ and Zn in GaAs, HSE06 gave only about 12% of that inferred from measurements, and the meta-GGAs about 5%. For 11 isovalent dopants in tetrahedral hosts and In₂O₃, HSE06's change of gap, with the lattice free, always had the measured sign, and a median error of 0.02 eV, or 18% (15 to 34% in the meta-GGAs). It missed our check on the differences between one host's dopants. The array's shape matters. For 147 dopants in two shapes of cell, scaled to one concentration, r²SCAN's change of gap differed by a median of 0.012 eV (28% of it), and for one in ten by over 0.04 eV, or more than its own size. The edges are the host's own, at Γ and at Γ, and each is the mean of any states that the dopant splits, at one k-point of the cell. Its own states, a split-off one or another valley may lie further into the gap."], "agreement": {"margin": 0.01, "all methods": {"on_each_pair's_order": {"agree": 94, "disagree": 4, "too_close_to_tell": 7}}, "TASK against r²SCAN": {"on_each_pair's_order": {"agree": 98, "disagree": 1, "too_close_to_tell": 6}, "mean_difference": -0.0155, "mean_absolute_difference_as_percent_of_the_mean_size": 18.2}, "LAK against r²SCAN": {"on_each_pair's_order": {"agree": 100, "disagree": 0, "too_close_to_tell": 5}, "mean_difference": -0.00673, "mean_absolute_difference_as_percent_of_the_mean_size": 6.8}, "HSE06 against r²SCAN": {"on_each_pair's_order": {"agree": 69, "disagree": 4, "too_close_to_tell": 5}, "mean_difference": -0.0977, "mean_absolute_difference_as_percent_of_the_mean_size": 76.2}}}, {"quantity": "the change in the gap once the lattice is free, in eV", "methods_and_checks": ["Plane-wave PAW calculations in VASP 6.6.1 (our patched build) of ordered supercells with the undoped lattice, on r²SCAN's structures (with rVV10 in a layered host), with no spin–orbit coupling. Our own script unfolds their bands onto the host's. None of these functionals has the carriers' dynamical screening, which narrows a real doped crystal's gap, and only the hybrid has part of their exchange. The gap's narrowing by carriers missed our check: for Si in β-Ga₂O₃ and Zn in GaAs, HSE06 gave only about 12% of that inferred from measurements, and the meta-GGAs about 5%. For 11 isovalent dopants in tetrahedral hosts and In₂O₃, HSE06's change of gap, with the lattice free, always had the measured sign, and a median error of 0.02 eV, or 18% (15 to 34% in the meta-GGAs). It missed our check on the differences between one host's dopants. The array's shape matters. For 147 dopants in two shapes of cell, scaled to one concentration, r²SCAN's change of gap differed by a median of 0.012 eV (28% of it), and for one in ten by over 0.04 eV, or more than its own size. The edges are the host's own, at Γ and at Γ, and each is the mean of any states that the dopant splits, at one k-point of the cell. Its own states, a split-off one or another valley may lie further into the gap. To that is added the undoped host's change of gap, in r²SCAN, under the strain that would free the doped cell."], "agreement": {"margin": 0.01, "all methods": {"on_each_pair's_order": {"agree": 93, "disagree": 7, "too_close_to_tell": 5}}, "TASK against r²SCAN": {"on_each_pair's_order": {"agree": 100, "disagree": 0, "too_close_to_tell": 5}, "mean_difference": -0.0158, "mean_absolute_difference_as_percent_of_the_mean_size": 15.1}, "LAK against r²SCAN": {"on_each_pair's_order": {"agree": 99, "disagree": 0, "too_close_to_tell": 6}, "mean_difference": -0.0066, "mean_absolute_difference_as_percent_of_the_mean_size": 5.6}, "HSE06 against r²SCAN": {"on_each_pair's_order": {"agree": 67, "disagree": 6, "too_close_to_tell": 5}, "mean_difference": -0.0978, "mean_absolute_difference_as_percent_of_the_mean_size": 61.7}}}, {"quantity": "the Fermi level's depth into the valence band, in eV", "methods_and_checks": ["Plane-wave PAW calculations in VASP 6.6.1 (our patched build) of ordered supercells with the undoped lattice, on r²SCAN's structures (with rVV10 in a layered host), with no spin–orbit coupling. Our own script unfolds their bands onto the host's. The rise of the absorption edge, or of the Fermi level over the valence edge, missed our check: for 10 donors in oxides and GaN, HSE06's was always above the measured one, by a median of 0.24 eV, or 82%, and the meta-GGAs' by 0.23 to 0.29 eV. It had the right order in 39 of the 41 pairs of one lab's samples that differ by over 0.05 eV. Between two shapes of cell, for 120 donors and acceptors in r²SCAN, the dopant's effect on the Fermi level differed by a median of 0.006 eV (2% of its depth), and for one in ten by over 0.04 eV (9%). Its effect on the mass differed by under 4% of the mass for nine in ten."]}, {"quantity": "the holes' optical mass, in free electron masses", "methods_and_checks": ["Plane-wave PAW calculations in VASP 6.6.1 (our patched build) of ordered supercells with the undoped lattice, on r²SCAN's structures (with rVV10 in a layered host), with no spin–orbit coupling. Our own script unfolds their bands onto the host's. The masses missed our check against measured plasma energies: for 10 pairs of host and dopant, HSE06's median error was 32%, and the meta-GGAs' 19 to 34%. In HSE06, Mo in In₂O₃ got no mass, and counts as a miss. P in Ge was within 1%, Sn in In₂O₃ about 10% too light, C in GaAs 45% too heavy, and Nb in SrTiO₃ 65% too light. Two labs' masses for Al in ZnO themselves differ by a factor of 1.8. Between two shapes of cell, for 120 donors and acceptors in r²SCAN, the dopant's effect on the Fermi level differed by a median of 0.006 eV (2% of its depth), and for one in ten by over 0.04 eV (9%). Its effect on the mass differed by under 4% of the mass for nine in ten."], "agreement": {"margin": 0.1, "all methods": {"on_each_pair's_order": {"agree": 1, "disagree": 0}}, "TASK against r²SCAN": {"on_each_pair's_order": {"agree": 1, "disagree": 0}, "mean_difference": -0.04, "mean_absolute_difference_as_percent_of_the_mean_size": 2.4}, "LAK against r²SCAN": {"on_each_pair's_order": {"agree": 1, "disagree": 0}, "mean_difference": 0.015, "mean_absolute_difference_as_percent_of_the_mean_size": 0.9}}}, {"quantity": "the holes' optical mass over that of the undoped host's rigid bands with as many, less one, in %", "methods_and_checks": ["Plane-wave PAW calculations in VASP 6.6.1 (our patched build) of ordered supercells with the undoped lattice, on r²SCAN's structures (with rVV10 in a layered host), with no spin–orbit coupling. Our own script unfolds their bands onto the host's. Between two shapes of cell, for 120 donors and acceptors in r²SCAN, the dopant's effect on the Fermi level differed by a median of 0.006 eV (2% of its depth), and for one in ten by over 0.04 eV (9%). Its effect on the mass differed by under 4% of the mass for nine in ten."], "agreement": {"margin": 8.0, "all methods": {"on_each_pair's_order": {"agree": 1, "disagree": 0}}, "TASK against r²SCAN": {"on_each_pair's_order": {"agree": 1, "disagree": 0}, "mean_difference": 1.5, "mean_absolute_difference_as_percent_of_the_mean_size": 8.6}, "LAK against r²SCAN": {"on_each_pair's_order": {"agree": 1, "disagree": 0}, "mean_difference": 0.0, "mean_absolute_difference_as_percent_of_the_mean_size": 0.0}}}, {"quantity": "the rise of the vertical absorption edge with holes, at the undoped lattice, in eV", "methods_and_checks": ["Plane-wave PAW calculations in VASP 6.6.1 (our patched build) of ordered supercells with the undoped lattice, on r²SCAN's structures (with rVV10 in a layered host), with no spin–orbit coupling. Our own script unfolds their bands onto the host's. None of these functionals has the carriers' dynamical screening, which narrows a real doped crystal's gap, and only the hybrid has part of their exchange. The rise of the absorption edge, or of the Fermi level over the valence edge, missed our check: for 10 donors in oxides and GaN, HSE06's was always above the measured one, by a median of 0.24 eV, or 82%, and the meta-GGAs' by 0.23 to 0.29 eV. It had the right order in 39 of the 41 pairs of one lab's samples that differ by over 0.05 eV."]}, {"quantity": "the lattice's mean linear strain over the dopants' density, in Å³", "methods_and_checks": [{"for": ["Be", "B", "Mg", "Al", "Si", "Ca", "Sc", "Cr", "Zn", "Ge", "Y", "Cd", "In", "Sn", "Hf", "Hg", "Pb"], "about": "r²SCAN in VASP 6.6.1 (our patched build): the stress of an ordered supercell, relaxed at the undoped lattice, over the host's stiffness. Against measured lattices, for 17 dopants in Si, Ge, diamond, GaAs, GaSb and two oxides, the median error in the strain over the dopants' density was 0.25 Å³, or 9%, with every sign right, which passed our check. In those oxides, Nb's in SrTiO₃ was 1% too large, and Sn's in In₂O₃ 37% too small. It has no layered host."}, {"for": ["Ti", "Zr"], "about": "r²SCAN in VASP 6.6.1 (our patched build): the stress of an ordered supercell, relaxed at the undoped lattice, over the host's stiffness. Against measured lattices, for 17 dopants in Si, Ge, diamond, GaAs, GaSb and two oxides, the median error in the strain over the dopants' density was 0.25 Å³, or 9%, with every sign right, which passed our check. In those oxides, Nb's in SrTiO₃ was 1% too large, and Sn's in In₂O₃ 37% too small. It has no layered host. "}]}, {"quantity": "the scattering potential for holes, in eV Å³", "methods_and_checks": ["Plane-wave PAW calculations in VASP 6.6.1 (our patched build) of ordered supercells with the undoped lattice, on r²SCAN's structures (with rVV10 in a layered host), with no spin–orbit coupling. Our own script unfolds their bands onto the host's. The array folds host states near the valence edge onto each other, and the dopant's self-consistent potential mixes them. The scattering potential is the root-mean-square matrix element between those that first become nearly level, about 0.17 eV from the edge and 0.61 Å⁻¹ apart, times the cell's volume. Where a second band is nearly level at the same wavevector, the mean includes the element with it too, which may be zero by symmetry. In the Born approximation the rate of scattering between them goes as its square. It isn't a mobility, and says nothing of scattering between other states. It's left out where the dopant mixes them strongly with further levels. It hasn't been checked against measurements."], "agreement": {"margin": 10.0, "all methods": {"on_each_pair's_order": {"agree": 2, "disagree": 0, "too_close_to_tell": 1}}, "TASK against r²SCAN": {"on_each_pair's_order": {"agree": 2, "disagree": 0, "too_close_to_tell": 1}, "mean_difference": 1.0, "mean_absolute_difference_as_percent_of_the_mean_size": 3.9}, "LAK against r²SCAN": {"on_each_pair's_order": {"agree": 2, "disagree": 0, "too_close_to_tell": 1}, "mean_difference": 0.333, "mean_absolute_difference_as_percent_of_the_mean_size": 1.3}, "HSE06 against r²SCAN": {"on_each_pair's_order": {"agree": 0, "disagree": 0, "too_close_to_tell": 1}, "mean_difference": 10.5, "mean_absolute_difference_as_percent_of_the_mean_size": 53.8}}}, {"quantity": "the scattering potential for electrons, in eV Å³", "methods_and_checks": ["Plane-wave PAW calculations in VASP 6.6.1 (our patched build) of ordered supercells with the undoped lattice, on r²SCAN's structures (with rVV10 in a layered host), with no spin–orbit coupling. Our own script unfolds their bands onto the host's. The array folds host states near the conduction edge onto each other, and the dopant's self-consistent potential mixes them. The scattering potential is the root-mean-square matrix element between those that first become nearly level, about 1.21 eV from the edge and 0.61 Å⁻¹ apart, times the cell's volume. Where a second band is nearly level at the same wavevector, the mean includes the element with it too, which may be zero by symmetry. In the Born approximation the rate of scattering between them goes as its square. It isn't a mobility, and says nothing of scattering between other states. It's left out where the dopant mixes them strongly with further levels. It hasn't been checked against measurements."], "agreement": {"margin": 10.0, "all methods": {"on_each_pair's_order": {"agree": 27, "disagree": 0, "too_close_to_tell": 18}}, "HSE06 against TASK": {"on_each_pair's_order": {"agree": 28, "disagree": 0, "too_close_to_tell": 17}, "mean_difference": 2.4, "mean_absolute_difference_as_percent_of_the_mean_size": 13.5}, "r²SCAN against TASK": {"on_each_pair's_order": {"agree": 30, "disagree": 0, "too_close_to_tell": 15}, "mean_difference": -7.2, "mean_absolute_difference_as_percent_of_the_mean_size": 15.2}, "LAK against TASK": {"on_each_pair's_order": {"agree": 31, "disagree": 0, "too_close_to_tell": 14}, "mean_difference": -4.8, "mean_absolute_difference_as_percent_of_the_mean_size": 10.1}}}, {"quantity": "the Fermi level's depth into the conduction band, in eV", "methods_and_checks": ["Plane-wave PAW calculations in VASP 6.6.1 (our patched build) of ordered supercells with the undoped lattice, on r²SCAN's structures (with rVV10 in a layered host), with no spin–orbit coupling. Our own script unfolds their bands onto the host's. The rise of the absorption edge, or of the Fermi level over the valence edge, missed our check: for 10 donors in oxides and GaN, HSE06's was always above the measured one, by a median of 0.24 eV, or 82%, and the meta-GGAs' by 0.23 to 0.29 eV. It had the right order in 39 of the 41 pairs of one lab's samples that differ by over 0.05 eV. Between two shapes of cell, for 120 donors and acceptors in r²SCAN, the dopant's effect on the Fermi level differed by a median of 0.006 eV (2% of its depth), and for one in ten by over 0.04 eV (9%). Its effect on the mass differed by under 4% of the mass for nine in ten."], "agreement": {"margin": 0.03, "all methods": {"on_each_pair's_order": {"agree": 14, "disagree": 0, "too_close_to_tell": 1}}, "TASK against r²SCAN": {"on_each_pair's_order": {"agree": 14, "disagree": 0, "too_close_to_tell": 1}, "mean_difference": -0.0418, "mean_absolute_difference_as_percent_of_the_mean_size": 4.1}, "LAK against r²SCAN": {"on_each_pair's_order": {"agree": 15, "disagree": 0}, "mean_difference": -0.0695, "mean_absolute_difference_as_percent_of_the_mean_size": 4.4}, "HSE06 against r²SCAN": {"on_each_pair's_order": {"agree": 9, "disagree": 0, "too_close_to_tell": 1}, "mean_difference": 0.077, "mean_absolute_difference_as_percent_of_the_mean_size": 4.4}}}, {"quantity": "the electrons' optical mass, in free electron masses", "methods_and_checks": ["Plane-wave PAW calculations in VASP 6.6.1 (our patched build) of ordered supercells with the undoped lattice, on r²SCAN's structures (with rVV10 in a layered host), with no spin–orbit coupling. Our own script unfolds their bands onto the host's. The masses missed our check against measured plasma energies: for 10 pairs of host and dopant, HSE06's median error was 32%, and the meta-GGAs' 19 to 34%. In HSE06, Mo in In₂O₃ got no mass, and counts as a miss. P in Ge was within 1%, Sn in In₂O₃ about 10% too light, C in GaAs 45% too heavy, and Nb in SrTiO₃ 65% too light. Two labs' masses for Al in ZnO themselves differ by a factor of 1.8. Between two shapes of cell, for 120 donors and acceptors in r²SCAN, the dopant's effect on the Fermi level differed by a median of 0.006 eV (2% of its depth), and for one in ten by over 0.04 eV (9%). Its effect on the mass differed by under 4% of the mass for nine in ten."], "agreement": {"margin": 0.05, "all methods": {"on_each_pair's_order": {"agree": 8, "disagree": 0, "too_close_to_tell": 2}}, "TASK against HSE06": {"on_each_pair's_order": {"agree": 8, "disagree": 0, "too_close_to_tell": 2}, "mean_difference": 0.0168, "mean_absolute_difference_as_percent_of_the_mean_size": 3.3}, "LAK against HSE06": {"on_each_pair's_order": {"agree": 8, "disagree": 0, "too_close_to_tell": 2}, "mean_difference": 0.0448, "mean_absolute_difference_as_percent_of_the_mean_size": 7.4}, "r²SCAN against HSE06": {"on_each_pair's_order": {"agree": 4, "disagree": 0, "too_close_to_tell": 2}, "mean_difference": 0.058, "mean_absolute_difference_as_percent_of_the_mean_size": 9.2}}}, {"quantity": "the electrons' optical mass over that of the undoped host's rigid bands with as many, less one, in %", "methods_and_checks": ["Plane-wave PAW calculations in VASP 6.6.1 (our patched build) of ordered supercells with the undoped lattice, on r²SCAN's structures (with rVV10 in a layered host), with no spin–orbit coupling. Our own script unfolds their bands onto the host's. Between two shapes of cell, for 120 donors and acceptors in r²SCAN, the dopant's effect on the Fermi level differed by a median of 0.006 eV (2% of its depth), and for one in ten by over 0.04 eV (9%). Its effect on the mass differed by under 4% of the mass for nine in ten."], "agreement": {"margin": 8.0, "all methods": {"on_each_pair's_order": {"agree": 4, "disagree": 0, "too_close_to_tell": 6}}, "TASK against HSE06": {"on_each_pair's_order": {"agree": 4, "disagree": 0, "too_close_to_tell": 6}, "mean_difference": 5.2, "mean_absolute_difference_as_percent_of_the_mean_size": null}, "LAK against HSE06": {"on_each_pair's_order": {"agree": 4, "disagree": 0, "too_close_to_tell": 6}, "mean_difference": 5.4, "mean_absolute_difference_as_percent_of_the_mean_size": null}, "r²SCAN against HSE06": {"on_each_pair's_order": {"agree": 4, "disagree": 0, "too_close_to_tell": 2}, "mean_difference": 5.0, "mean_absolute_difference_as_percent_of_the_mean_size": null}}}, {"quantity": "the rise of the vertical absorption edge with electrons, at the undoped lattice, in eV", "methods_and_checks": ["Plane-wave PAW calculations in VASP 6.6.1 (our patched build) of ordered supercells with the undoped lattice, on r²SCAN's structures (with rVV10 in a layered host), with no spin–orbit coupling. Our own script unfolds their bands onto the host's. None of these functionals has the carriers' dynamical screening, which narrows a real doped crystal's gap, and only the hybrid has part of their exchange. The rise of the absorption edge, or of the Fermi level over the valence edge, missed our check: for 10 donors in oxides and GaN, HSE06's was always above the measured one, by a median of 0.24 eV, or 82%, and the meta-GGAs' by 0.23 to 0.29 eV. It had the right order in 39 of the 41 pairs of one lab's samples that differ by over 0.05 eV."], "agreement": {"margin": 0.03, "all methods": {"on_each_pair's_order": {"agree": 15, "disagree": 0}}, "TASK against r²SCAN": {"on_each_pair's_order": {"agree": 15, "disagree": 0}, "mean_difference": -0.082, "mean_absolute_difference_as_percent_of_the_mean_size": 4.5}, "LAK against r²SCAN": {"on_each_pair's_order": {"agree": 15, "disagree": 0}, "mean_difference": -0.0822, "mean_absolute_difference_as_percent_of_the_mean_size": 4.6}, "HSE06 against r²SCAN": {"on_each_pair's_order": {"agree": 10, "disagree": 0}, "mean_difference": -0.105, "mean_absolute_difference_as_percent_of_the_mean_size": 5.3}}}]}